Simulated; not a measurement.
{"material": "P2₁/m Ta₂Se₃(10-1) on Im-3m Ta(100)", "family": "joints between two conductors", "design": {"substrate": "Ta", "film": "Ta2Se3", "fit": 1}, "method": "One abrupt interface between two stoichiometric slabs in vacuum, at 0 K, with the film strained to the substrate. Indices are on the axes of each space group's standard setting. Each crystal was relaxed beforehand in r²SCAN+rVV10 in VASP. The learned potential PET-MAD ranked its faces and endings, and with D3 chose the arrangement, and but for magnetic metals and some other magnets set the film's thinning and inner displacements and each slab's far face, which DFT holds as they are. r²SCAN+rVV10 in our DFT code (PAW, 480 eV, dipole correction) relaxed up to 6 Å on each side of the interface, and the same atoms of each slab alone, for up to three pairs of endings. The values are those of the pair with the highest work of separation less the cost of its two cuts, which is the potential's less what the bare slabs gain in DFT.", "check_against_measurements": {"summary": "The works were compared with published values for 30 pairs. The 6 pairs of solid elements, whose values rest on estimated surface energies, were 0.27 J/m² off (root mean square), but the 24 of a metal on a carbide, nitride or boride, mostly measured as liquid drops and then raised by 28% (the median by which the solid metals' calculated surface energies exceed their liquids' measured surface tensions), were 1.3 J/m² too high on average, and their differences hardly beat predicting none (1.15 against 1.26 J/m²). The work functions of 41 faces, nearly all of elements, were 0.31 eV off, and 0.11 eV too low on average. Works between other compounds, and the distance, are unchecked. About a fifth of the library was added after this comparison: most of its magnets, ordered alloys and semimetals, every crystal of over 24 atoms, and those with Pr, Nd or a noble gas.", "properties": {"work of separation": {"bar": "missed, with an error in a change of 1.18 J/m², against a bar of 0.45 and 1.44 for predicting no change", "least_change_taken_as_resolved": "1.45 J/m²"}, "contact potential": {"bar": "missed, with an error in a change of 0.41 eV, against a bar of 0.30 and 0.82 for predicting no change", "least_change_taken_as_resolved": "0.45 eV"}}}, "warnings": ["Nothing tests how far the two crystals would react in time, or whether this interface could be grown. Other faces, endings or oxygen contents can give very different values."], "substrate": {"formula": "Ta", "space_group": "Im-3m", "lattice_lengths_A": [3.294, 3.294, 3.294], "face": "(100)", "cells_in_the_ending": 1, "outer_planes_before_relaxing": "Ta, Ta at 1.6 Å", "bare_work_function_eV": 3.98}, "film": {"formula": "Ta2Se3", "space_group": "P2_1/m", "lattice_lengths_A": [6.552, 3.415, 9.216], "face": "(10-1)", "cells_in_the_ending": 1, "outer_planes_before_relaxing": "Se₂, Se at 0.5 Å, Ta at 0.8 Å, Ta₂ at 1.8 Å", "on_the_relaxed_bare_face": "each element's outermost atom lies at a depth of 0.0 Å for Se and 1.0 Å for Ta", "note": "The lattice lengths are the unstrained crystal's, and the bare levels the strained film's.", "bare_work_function_eV": 4.61}, "fit": "1 cell of Ta₂Se₃(10-1) on 3 of Ta(100), with [010] along [001], in 32.6 Å² and 41 atoms; the film is strained by −0.3% and −3.5% in the plane and +1.5% along its normal", "values": {"work_of_separation_J_per_m2": 2.08, "shortest_distance_across_A": 2.57, "contact_potential_eV": 0.63}, "standard_errors": {}, "definitions": {"work_of_separation_J_per_m2": "The energy to part the interface into two relaxed slabs, with the film still strained.", "shortest_distance_across_A": "The shortest distance between an atom of the substrate and one of the film.", "contact_potential_eV": "The film's work function less the substrate's, on the bare faces that join."}, "search": ["the learned potential PET-MAD, with D3's dispersion, relaxed 32 placings, and has a work of separation of 2.69 J/m² for this one", "Ta₂Se₃ ends, before relaxing and in one cell of its face, in Se₂, Se at 0.5 Å, Ta at 0.8 Å, Ta₂ at 1.8 Å"], "other_endings": [], "bonding": "shortest distance across 2.57 Å (Se–Ta, the film's atom first); contacts within 1.17 times their covalent radii and 0.7 Å of both atoms' shortest: Se–Ta 27.6 per nm² at 2.57–3.06 Å, Ta–Ta 6.1 per nm² at 3.13 Å", "structure": {"cell_A": [[3.294, 0.0, 0.0], [0.0, 9.882, 0.0], [0.0, 0.0, 34.56]], "symbols": "Ta Ta Ta Ta Ta Ta Ta Ta Ta Ta Ta Ta Ta Ta Ta Ta Ta Ta Ta Ta Ta Se Se Se Ta Ta Ta Ta Se Se Se Se Se Se Ta Ta Ta Ta Se Se Se", "substrate_atoms": 21, "positions_from_the_learned_potential_A": [[3.29, 9.88, 6.73], [1.64, 1.64, 8.17], [3.29, 9.88, 9.84], [1.65, 1.65, 11.52], [3.29, 0.02, 13.15], [1.64, 1.64, 14.84], [3.29, 0.07, 16.56], [3.29, 3.29, 6.73], [1.64, 4.94, 8.17], [3.29, 3.29, 9.84], [1.65, 4.94, 11.52], [3.29, 3.3, 13.17], [1.64, 4.92, 14.76], [3.29, 3.29, 16.46], [3.29, 6.59, 6.73], [1.64, 8.23, 8.17], [3.29, 6.59, 9.84], [1.65, 8.24, 11.52], [0.0, 6.58, 13.14], [1.65, 8.28, 14.78], [3.29, 6.6, 16.24], [1.65, 5.71, 27.74], [3.29, 8.9, 27.83], [1.64, 1.98, 27.36], [3.29, 3.85, 26.87], [3.29, 7.03, 26.09], [1.65, 9.52, 25.96], [1.65, 2.8, 24.83], [3.29, 4.75, 24.52], [1.65, 7.64, 24.27], [3.29, 0.81, 24.15], [1.65, 2.97, 21.82], [3.29, 5.97, 21.73], [1.65, 8.86, 21.49], [0.0, 0.94, 21.22], [0.0, 4.12, 19.98], [1.65, 6.51, 19.91], [1.65, 9.83, 19.13], [3.29, 1.81, 18.65], [1.64, 4.89, 17.76], [0.0, 7.95, 18.41]], "relaxed_positions_A": [[3.29, 9.88, 6.73], [1.64, 1.64, 8.17], [3.29, 9.88, 9.84], [1.65, 1.65, 11.52], [3.29, -0.0, 13.17], [1.65, 1.63, 14.83], [3.29, 0.11, 16.62], [3.29, 3.29, 6.73], [1.64, 4.94, 8.17], [3.29, 3.29, 9.84], [1.65, 4.94, 11.52], [3.29, 3.3, 13.19], [1.65, 4.91, 14.8], [3.29, 3.18, 16.46], [3.29, 6.59, 6.73], [1.64, 8.23, 8.17], [3.29, 6.59, 9.84], [1.65, 8.24, 11.52], [0.0, 6.59, 13.17], [1.65, 8.28, 14.81], [3.29, 6.63, 16.27], [1.65, 5.63, 27.88], [3.29, 8.82, 27.97], [1.64, 1.9, 27.51], [3.29, 3.77, 27.02], [3.29, 6.95, 26.23], [1.65, 9.44, 26.1], [1.65, 2.72, 24.97], [3.29, 4.67, 24.66], [1.65, 7.56, 24.41], [3.29, 0.73, 24.3], [1.65, 2.95, 21.9], [3.29, 5.96, 21.79], [1.65, 8.85, 21.63], [-0.0, 0.91, 21.32], [-0.0, 4.15, 20.02], [1.65, 6.49, 19.94], [1.65, 9.82, 19.27], [3.29, 1.8, 18.76], [1.65, 4.82, 17.85], [-0.0, 7.97, 18.46]], "largest_force_eV_per_A": 0.045}, "run_times": ["structure search with the learned potential PET-MAD and D3 (41 atoms): 119 s on 16 vCPUs (Intel Xeon).", "r²SCAN+rVV10 relaxation of a slab in our DFT code, 3 runs (20 to 41 atoms): 52 to 121 s each on 16 vCPUs (AMD EPYC).", "r²SCAN+rVV10 single point of a slab in our DFT code, 3 runs (20 to 41 atoms): 29 to 89 s each on 16 vCPUs (AMD EPYC)."]}